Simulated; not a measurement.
{"formula": "Rb2Ra2O3", "space_group": "C2/m", "property": "refractive index and optical absorption", "method": {"name": "r²SCAN+rVV10 by independent particles, moved to HSE06's gap, without excitons, local fields, phonons or spin–orbit coupling", "program": "dft", "known_error": "In our tests on 54 crystals with direct gaps over 1.2 eV, it missed the refractive index measured below the gap by 3% on average, while Abbe numbers were about a quarter too high, and absorption near the edge was often only half the measured."}, "notes": ["The onsets share the error of HSE06's gap. In our tests on 150 semiconductors to which it gave 1 to 4 eV, HSE06 missed the measured gap by 0.3 eV on average, and was up to about 1 eV too narrow in ionic ones.", "The remaining notes are on the crystal's structure and ground state.", "Nearly all the compounds of Ra from which the hull is built are copies of like elements' compounds, so a missing competing phase is likelier than usual."], "caution": "Some of these results are doubtful; see the notes after them.", "structure": {"cell": {"a": 13.495, "b": 4.025, "c": 6.976, "beta": 102.81}, "sites": [["Rb", "4i", 0.1483, 0, 0.3657], ["Ra", "4i", 0.3758, 0, 0.1053], ["O", "2a", 0, 0, 0], ["O", "4i", 0.2432, 0, 0.7813]], "relaxed_in": "r²SCAN+rVV10", "starting_structure": "a guess, made by putting other elements into another crystal's structure, with its cell estimated from like compounds, by learned potentials and a fit to DFT's volumes"}, "values": {"refractive_index_at_long_wavelengths": 1.94, "electronic_permittivity": 3.75, "refractive_index_at_589_nm": 2.1, "refractive_index_at_589_nm_by_polarisation": {"along b": 2.01, "at 33° from a": 2.02, "at 45° from c": 2.27}, "birefringence_at_long_wavelengths": 0.207, "birefringence_at_589_nm": 0.267, "abbe_number": null, "onset_of_direct_absorption_at_1_per_μm_eV": 2.31, "onset_above_band_gap_eV": 0.64, "onset_of_direct_absorption_at_10_per_μm_eV": 2.94, "direct_absorption_at_589_nm_per_μm": 0, "efficiency_of_an_ideal_solar_cell_0.5_μm_thick_by_direct_absorption_percent": 10.8}, "ground_state": {"method": "r²SCAN+rVV10", "program": "dft", "energy_above_hull_meV_per_atom": 34, "magnetic_order": "none"}, "notes_on_the_results": {"notes": ["Every transition is moved up by 0.93 eV, which makes the least direct gap 2.28 eV, as in HSE06. The band gap in HSE06 is 1.67 eV, and without phonons nothing is absorbed between the two.", "The transition across r²SCAN+rVV10's least direct gap, at Γ, is weak: its Kane energy 2|p|²/m is 0.50 eV, as a mean over polarisations. No transition at that point up to 3.0 eV higher has a mean Kane energy of 1 eV.", "Some polarisation reaches 1 per μm at 2.28 eV, and at 2.51 eV all of them do, a spread of 0.23 eV. The first polarisation lies along b and the last nearly perpendicular to the ab plane, 90° apart.", "Up to 9 eV, the mean ε₂, smoothed by 0.1 eV, has peaks of 2.9 at 3.7 eV and 2.2 at 8.0 eV.", "The mean index rises by 0.1637 from 656 to 486 nm, for an Abbe number of 6.7, which doesn't count, since the crystal absorbs at or near those wavelengths.", "Sunlight (AM1.5G) offers 23.5 mA/cm² above the band gap of 1.67 eV, of which a film 500 nm thick on a mirror, with no reflection at its front, absorbs 8.8 by direct transitions. With only the radiative loss of a perfect absorber with that gap, a film's efficiency would be 10.8%. With so indirect a gap a real film also absorbs with a phonon's help, as silicon does, and could be far more efficient.", "Spin–orbit coupling, which is left out, narrows the least direct gap by 0.08 eV, and may move the onsets by as much.", "The remaining notes are on the crystal's structure and ground state.", "At its size, the gap in r²SCAN+rVV10 is typically 20 to 40% too narrow, by our tests, and can be under half the real one."]}, "run_times": {"this_property": ["HSE06 single point with band energies (7 atoms, 80 k-points, bands at 3 k-points): 40 s on 16 vCPUs (Intel Xeon).", "r²SCAN+rVV10 single point with independent-particle optics, 2 runs (7 atoms, 200 k-points): 21 s (1 k-point for the optics, 22 empty bands) and 8.4 min (44 empty bands, k·p interpolation between the k-points) on 4 vCPUs.", "Together these used 46 vCPU-minutes."]}}